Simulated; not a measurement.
{"formula": "AgZn8", "space_group": "I4/mmm", "property": "electric field gradients and quadrupole couplings", "method": {"name": "r²SCAN", "program": "dft", "known_error": "In our tests on 74 crystals, 83 quadrupole couplings of various elements lay typically 10% from the measured ones, and within 25% four times in five, though small ones can be far off."}, "notes": ["The gradients are for atoms at rest. Vzz is the tensor's principal value of largest size. A coupling is the size of eQVzz/h, for the isotope's tabulated quadrupole moment Q (Stone, IAEA, INDC(NDS)-0833, 2021). A site's number counts its element's sites in the structure's order."], "caution": "Some of these results are doubtful; see the notes after them.", "values": {"sites": {"Ag": {"Vzz_1e21_V_per_m2": 0.55, "asymmetry": 0.0}, "Zn1": {"Vzz_1e21_V_per_m2": -0.22, "asymmetry": 0.9, "Vzz_axis": "along c", "isotope": "67Zn", "quadrupole_coupling_size_MHz": 0.658, "highest_NQR_line_MHz": 0.177}, "Zn2": {"Vzz_1e21_V_per_m2": -0.24, "asymmetry": 0.98, "isotope": "67Zn", "quadrupole_coupling_size_MHz": 0.717, "highest_NQR_line_MHz": 0.19}}}, "structure": {"cell": {"a": 8.22, "c": 3.869}, "sites": [["Ag", "2a", 0, 0, 0], ["Zn", "8h", 0.3292, 0.3292, 0], ["Zn", "8i", 0.3372, 0, 0]], "relaxed_in": "r²SCAN", "starting_structure": "a calculated one from the Alexandria database"}, "ground_state": {"method": "r²SCAN", "program": "dft", "energy_above_hull_meV_per_atom": 45, "magnetic_order": "none"}, "notes_on_the_results": {"notes": ["At Zn1, a coarser mesh of k-points changes the gradient by 9%.", "At Zn2, a coarser mesh of k-points changes the gradient by 19%.", "At Ag, a coarser mesh of k-points may change the gradient by up to a quarter, or by 0.04 × 10²¹ V/m² where it is small.", "Where the asymmetry is near 1, Vzz's sign and axis say little.", "The remaining notes are on the crystal's structure and ground state.", "Another structure of this formula, one from Alexandria in space group C2/m, lies 5 meV per atom below the crystal."]}, "run_times": {"this_property": ["r²SCAN single point with electric field gradients (9 atoms, 3,000 k-points): 17 s on 16 vCPUs (Intel Xeon).", "r²SCAN single point with electric field gradients (9 atoms, 1,536 k-points): 29 s on 4 vCPUs (AMD EPYC).", "Together these used 6.5 vCPU-minutes."]}}